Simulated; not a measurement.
{"formula": "WTeSe", "space_group": "C2/m", "property": "one free layer's structure and bands, and the energy to peel it off the crystal", "method": {"name": "r²SCAN+rVV10", "program": "dft", "known_error": "In our tests its exfoliation energies lay within the wide scatter of measurements for three crystals and 35% under the one measurement for a fourth, and of gapless layers only graphene has been compared, whose work function it put 0.3 eV too low."}, "notes": ["The layer's values leave out spin–orbit coupling.", "The shortest contact between the crystal's layers is Se–Se.", "The layer was relaxed with about 14 Å of vacuum between its images, keeping its symmetry, and wasn't tested for distortions or unstable vibrations. Its cell is converged to about 0.3% by its stress, with any steps made between relaxations in fixed cells.", "The space group and the ground state are the bulk crystal's, as are the sizes of the errors in the later notes, though their warnings about the method hold for the layer too."], "caution": "Some of these results are doubtful; see the notes after them.", "values": {"exfoliation_energy_meV_per_Å2": 19.9, "exfoliation_energy_meV_per_atom": 69, "exfoliation_energy_from_a_better_stacking_meV_per_Å2": 20.9, "layer_band_gap_eV": 0.0, "layer_states_at_fermi_level_per_eV_per_atom": 0.23, "layer_band_overlap_eV": 0.36, "layer_work_function_eV": 4.71, "layer_magnetic_order": "none", "layer_thickness_between_outermost_nuclei_Å": 3.74, "layer_strain_when_freed_percent": -0.2, "layer_spacing_in_the_crystal_Å": 6.86, "shortest_contact_between_layers_Å": 3.77}, "structure": {"free_layer": {"layer_group_in_its_standard_setting": "p2_1/m11", "cell": {"a": 3.344, "b": 6.231, "gamma": 90.0}, "columns": ["element", "x", "y", "height_Å"], "atoms": [["W", 0.25, 0.8235, -0.097], ["W", 0.75, 0.1765, 0.097], ["Te", 0.25, 0.4313, -1.536], ["Te", 0.75, 0.5687, 1.536], ["Se", 0.75, 0.9196, -1.869], ["Se", 0.25, 0.0804, 1.869]], "relaxed_in": "r²SCAN+rVV10"}, "bulk_crystal": {"cell": {"a": 15.1, "b": 3.351, "c": 6.243, "beta": 114.61}, "sites": [["W", "4i", 0.2428, 0, 0.316], ["Te", "4i", 0.1385, 0, 0.8187], ["Se", "4i", 0.386, 0, 0.7168]], "relaxed_in": "r²SCAN+rVV10", "starting_structure": "a calculated one from the Alexandria database"}}, "ground_state": {"method": "r²SCAN+rVV10", "program": "dft", "energy_above_hull_meV_per_atom": 16, "magnetic_order": "none"}, "notes_on_the_results": {"notes": ["By an estimate from runs of rigid layers, the crystal would gain 1.0 meV/Å² by sliding its layers to another stacking.", "The layer's bands overlap only slightly, and the method makes gaps too narrow, so the real layer may have one.", "The remaining notes are on the crystal's structure and ground state.", "Learned potentials relaxed some other structures of this formula and put them higher, and DFT didn't calculate them, so one may still be lower."]}, "run_times": {"this_property": ["r²SCAN+rVV10 single point, 9 runs (6 atoms): from 12 s (153 k-points, spin-polarised, cell with vacuum) to 37 s (1,530 k-points) on 16 vCPUs (AMD EPYC), summing to 3.6 min.", "r²SCAN+rVV10 single point, 2 runs (6 atoms, 153 k-points, cell with vacuum): 21 to 26 s each on 4 vCPUs (AMD EPYC).", "r²SCAN+rVV10 relaxation in a fixed cell, 4 runs (6 atoms, 153 k-points, cell with vacuum): from 7 s to 12 s (both of those: 5 steps) on 16 vCPUs (AMD EPYC), summing to 38 s.", "r²SCAN+rVV10 single point with band energies, 2 runs (6 atoms, 153 k-points, cell with vacuum): 12 s (bands at 35 k-points) and 16 s (bands at 190 k-points) on 16 vCPUs (AMD EPYC).", "Together these used 79 vCPU-minutes."]}}